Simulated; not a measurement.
{"title": "Br₂ breaking its Br–Br bond, on bare GaSb(110)", "sort": "an etchant's dissociation", "process": "chemical etching, by neutral molecules or atoms in a vacuum, with no ions, light or solvent", "equation": "the surface + Br₂(g) → 2 Br (each on 1 Ga)", "notation": "A star marks an atom that is bound to the rest of the solid, a dot a dangling bond, and (g) one molecule or atom in the gas.", "surface": "bare GaSb(110).", "molecules": ["Br₂, bromine"], "series": [{"series": "A molecule breaks one of its bonds on a bare surface (the surface: bare GaSb(110))", "what_changes": "the etchant", "here": "Br₂"}, {"series": "A molecule breaks one of its bonds on a bare surface (the etchant: Br₂)", "what_changes": "the surface and its site", "here": "bare GaSb(110)"}], "method": {"slab": "The slab was cut from the bulk crystal, with 5 atomic layers and a bare, relaxed back. The lowest 2 are held. For this record DFT relaxed all but the 24 held atoms of the slab's 60 (Ga₃₀Sb₃₀), in a periodic cell of 12.95 by 12.21 Å at 90° (1.58 nm²) that is 25 Å high. The cell's sides and the held atoms' places were set beforehand, with our DFT code, another plane-wave PAW code.", "dft": "Plane-wave PAW DFT in VASP 6.6.1, with a cutoff of 500 eV, a 2×2 mesh of k-points shifted from Γ by 0.5 and 0.5 of a step, Gaussian smearing of 0.01 eV and a dipole correction. Each gas is one molecule in a box, at the same cutoff. The PAW datasets are VASP's Br_GW, Ga_d and Sb_GW, whose projectors are applied in real space on slabs. Structures were converged on r²SCAN+rVV10's own forces, to 0.045 eV/Å unless a doubt says otherwise, by our optimiser, in which a learned potential only chooses the next point. Each energy is then a single point from a fresh start, with its total moment held at a whole number. Where a closed shell on a slab had orbitals that polarise easily, or a narrow gap, a start with opposed moments was tried too, and a triplet if that won, if the gap was narrow or, in r²SCAN+rVV10, if one atom had filled and empty levels close together. A molecule with a small gap was tried at other total moments. Other methods began from r²SCAN+rVV10's moments, and on a slab kept an open shell's total. The lowest state is given, and that search can miss a lower one. The values in HSE06-D3(BJ), rev-vdW-DF2 and RPBE are such single points on r²SCAN+rVV10's structures, and not those methods' own minima or saddles. RPBE has no dispersion term, so can put a state that dispersion binds, as it does a large adsorbed molecule, far too high. Short launches in RPBE start each run, seed its spins, and print the charges of r²SCAN+rVV10's orbitals, which they then hold still. Their energies and forces, of which VASP can warn, aren't used. HSE06's exact exchange is on VASP's coarser grid (PRECFOCK = Fast), which by an estimate puts about 1% of such cases off by 0.02 to 0.05 eV, or over 10% of a small value.", "search": "Paths were searched with the potential PET-MAD (PET-MAD-S 1.6, learned from r²SCAN without spin), with D3(BJ) added. From 3 choices of reacting atoms it relaxed 80 poses with the bonds half made, tried to climb from 16 of them to saddles, and drove the bonds from 10 other starts, and found 10 paths, repeats included. The choices were of these sorts: with only Br drawn to Ga; with Br drawn to Ga and Br to Sb; with Br drawn to Ga and Br to Ga. One of the lowest paths was then tried in DFT. A lower path, or another reaction altogether, may exist. Any barrier between the gas and the path's start wasn't searched for in DFT. Beside those counts, a second search from 40 new starts, with another learned potential, offered DFT no further path. The lowest product was sought from poses of the whole gas, and then by 192 relaxations in another learned potential, with the fragments set down at random sites or as in like cases' products. DFT relaxed 4 of the forms that those searches gave. The times that are listed leave out those searches' runs on the potentials.", "zero_point_terms": "They are harmonic, from the vibrations of 9 atoms at and around the reacting bonds, with all the others held. DFT's are from central differences of 0.03 Å, which soften the turning of an X–H, so that a free H₂'s or HF's reads up to about 200i cm⁻¹. "}, "known_errors": ["This sort of step hasn't been checked against measurements. Where 17 saddles from the same search were set against experiments, mostly for small molecules on silicon and metals, r²SCAN+rVV10's energy from the gas was off by 0.38 eV on average (70% of their mean size), and too low in 16. These checks, and any counts of repeated searches, are from calculations in our DFT code, another code. The quickest 26 of 28 steps that were searched afresh in both codes had the same sort of outcome, though in one a search found only a part of the path. Their r²SCAN+rVV10 barriers and other energies differed by a mean 0.018 eV (under 2%), and by at most 0.05 eV but for two reaction energies (0.13 and 0.28 eV), whose searches probably found different products. The other 2 weren't compared.", "In a random 44 steps with a whole barrier, a harder search from another seed moved that by a mean 0.04 eV (3%), and lowered no highest saddle by over 0.05 eV, but in two it found only a barrier 0.3 or 0.5 eV (5 or 48%) higher. Of eight with a partial or stray path, it lowered one by 1.05 eV (75% of those barriers' mean). Of 11 with no barrier, it gave a saddle in one. ", "Energies are electronic ones, extrapolated to no smearing, with no zero-point, thermal or entropy terms and no spin–orbit coupling. They hold for this slab and coverage, and the slab's size wasn't varied for this case."], "reacting_bonds": {"mechanism_searched": "One Br–Br bond parts. The halves were drawn towards open atoms of the surface, but are free to end anywhere, or to part further.", "site_and_mechanism": "with Br drawn to Ga and Br to Ga", "bonds_to_break": ["Br61–Br62"], "pairs_that_the_search_drew_together": ["Ga49–Br61", "Ga51–Br62"]}, "outcome": "No barrier was found along this path. DFT followed it downhill to the reacted state. It starts 0.32 eV below the reactants apart, with the gas's nearest atom 4.1 Å from one of the surface's. The lowest product found is Br (on 1 Ga) + Br (on 1 Sb).", "values": [{"quantity": "barrier from the path's start to its end", "definition": "No saddle was found, in r²SCAN+rVV10. The other methods didn't test that.", "eV": {"r²SCAN+rVV10": 0.0}}, {"quantity": "reaction energy", "definition": "The energy of the path's end less that of the reactants apart. It's negative where the step releases energy. The product is the minimum in which this path ends, and may not be the lowest.", "eV": {"r²SCAN+rVV10": -2.88, "HSE06-D3(BJ)": -2.82, "rev-vdW-DF2": -2.72, "RPBE": -1.97}, "agreement": "The slab's 3 methods with dispersion agree on the sign, and span 0.16 eV, or 6% of r²SCAN+rVV10's value. RPBE, without dispersion, has the same sign as r²SCAN+rVV10.", "zero_point_term_to_add_eV": {"r²SCAN+rVV10": 0.01}}, {"quantity": "reaction energy to the lowest product found", "definition": "The energy of the same bond's splitting, to the lowest product of a separate search over sites and conformers, which a learned potential proposed and DFT relaxed. No path to that product was calculated. This case's series take this value. In it Br61 is bonded to Ga49; Br62 is bonded to Sb55.", "eV": {"r²SCAN+rVV10": -3.22, "HSE06-D3(BJ)": -3.38, "rev-vdW-DF2": -3.0, "RPBE": -2.34}, "agreement": "The slab's 3 methods with dispersion agree on the sign, and span 0.38 eV, or 12% of r²SCAN+rVV10's value. RPBE, without dispersion, has the same sign as r²SCAN+rVV10."}], "notes": ["HSE06-D3(BJ)'s values, and any that build on them, are less sure for the path's end, where r²SCAN+rVV10's gap is under 0.3 eV, since exact exchange on so few k-points can open a false gap."], "states": {"about": "All of these are r²SCAN+rVV10's, unless a key names another method. An atom's number is its place in the cell, and a bonded neighbour is any atom within about 1.3 times the sum of the covalent radii, which at a saddle can be a mere contact. Energies count from the surface before the step, with any arriving gas far away. An atom's moment is that within its Voronoi cell. A slab's gap and edges are those of the whole thin slab at its k-points, surface states and underside included, so they aren't the material's own. Those points omit Γ, so they can overstate even the slab's gap, and serve only to compare states. Where a molecule has no bound empty level, its LUMO is a state of its box. The dipole is the whole cell's, and is positive where its positive end is on top. Bader's charges are from VASP's smooth valence density, in basins that critic2 found, and in tests lay up to 0.23 e from those of our DFT code (about 6% of Si's, and 10% of H's). ", "in_order": [{"state": "the surface before the step", "is": "a minimum", "bonded_neighbours_Å": {"Ga49": "Sb43 2.62, Sb59 2.63, Sb55 2.63", "Ga51": "Sb45 2.62, Sb55 2.63, Sb57 2.63"}, "bader_charges_e": {"Ga49": 0.32, "Ga51": 0.32}, "gap_eV": {"r²SCAN+rVV10": 1.33, "HSE06-D3(BJ)": 1.67}, "band_edges_from_the_vacuum_eV": {"r²SCAN+rVV10": {"highest_filled": -5.12, "lowest_empty": -3.79}, "HSE06-D3(BJ)": {"highest_filled": -5.24, "lowest_empty": -3.57}}, "dipole_e_Å": 0.0}, {"state": "the arriving gas", "is": "a molecule of Br₂", "lengths_Å": {"Br61–Br62": 2.29}, "bonded_neighbours_Å": {"Br61": "Br62 2.29", "Br62": "Br61 2.29"}, "bader_charges_e": {"Br61": 0.0, "Br62": 0.0}, "homo_lumo_gap_eV": {"r²SCAN+rVV10": 2.64, "HSE06-D3(BJ)": 3.7}}, {"state": "the path's start", "is": "no minimum, but the point from which DFT's free relaxation began, as the potential's search placed it", "energy_eV": -0.32, "lengths_Å": {"Br61–Br62": 2.3, "Ga49–Br61": 4.06, "Ga51–Br62": 4.07}}, {"state": "the path's end", "is": "a minimum", "energy_eV": -2.88, "lengths_Å": {"Br61–Br62": 4.52, "Ga49–Br61": 2.34, "Ga51–Br62": 2.34}, "bonded_neighbours_Å": {"Ga49": "Br61 2.34, Sb59 2.63, Sb55 2.66, Sb43 2.69", "Ga51": "Br62 2.34, Sb57 2.63, Sb55 2.66, Sb45 2.69", "Br61": "Ga49 2.34", "Br62": "Ga51 2.34"}, "bader_charges_e": {"Ga49": 0.58, "Ga51": 0.58, "Br61": -0.54, "Br62": -0.54, "sum over the atoms from the gas": -1.08}, "moments_muB": {"cell": 0.0, "Sb55": 0.43}, "gap_eV": {"r²SCAN+rVV10": 0.16, "HSE06-D3(BJ)": 0.31}, "dipole_e_Å": -0.47}]}, "structures": {"about": "Positions in Å of the reacting groups and the atoms that hold them, with the vacuum along +z. The minima and saddles are r²SCAN+rVV10's. The slab is periodic in its plane, so two bonded atoms may be printed a cell apart.", "the path's start": "Sb43 4.32 1.49 12.75; Sb45 8.63 1.49 12.75; Ga49 4.33 3.48 14.45; Ga51 8.62 3.48 14.44; Sb55 6.48 4.79 15.19; Sb57 10.79 4.77 15.20; Sb59 2.16 4.77 15.20; Br61 5.32 1.76 17.99; Br62 7.62 1.76 17.99", "the path's end": "Sb43 4.33 1.51 12.74; Sb45 8.62 1.51 12.74; Ga49 4.10 3.06 14.92; Ga51 8.84 3.06 14.92; Sb55 6.47 4.24 14.65; Sb57 10.80 4.78 15.21; Sb59 2.14 4.79 15.21; Br61 4.21 1.57 16.73; Br62 8.73 1.58 16.73"}, "run_times": ["search for the step's paths with the learned potential PET-MAD and D3(BJ) (62 atoms): 240 s on 16 vCPUs (Intel Xeon).", "starts for a second search with the learned potential PET-MAD and D3(BJ) (62 atoms): 147 s on 8 vCPUs (AMD EPYC).", "searches for saddles and their ends with a learned potential, and not DFT (62 atoms): 31 s on one shared H100.", "r²SCAN+rVV10 relaxation in VASP, with the learned potential PET-MAD choosing the steps, 7 runs (60 to 62 atoms): 723 to 3,960 s each on 32 vCPUs (AMD EPYC, Intel Xeon).", "r²SCAN+rVV10 single point in VASP, after a rough start in RPBE, 11 runs (60 to 62 atoms): 1,078 to 4,830 s each on 32 vCPUs (AMD EPYC, Intel Xeon).", "r²SCAN+rVV10 relaxation of a molecule in VASP, with the learned potential PET-MAD choosing the steps (2 atoms): 223 s on 8 vCPUs (AMD EPYC).", "r²SCAN+rVV10 single point of a molecule in VASP, after a rough start in RPBE (2 atoms): 199 s on 8 vCPUs (AMD EPYC).", "r²SCAN+rVV10 search for saddles and their ends in VASP, with the learned potential PET-MAD choosing the steps, 2 runs (62 atoms): 14,916 to 22,382 s each on 32 vCPUs (AMD EPYC).", "rev-vdW-DF2 single point in VASP, after a rough start in RPBE, 3 runs (60 to 62 atoms): 802 to 2,170 s each on 32 vCPUs (AMD EPYC, Intel Xeon).", "RPBE single point in VASP, after a rough start in RPBE, 3 runs (60 to 62 atoms): 538 to 1,551 s each on 32 vCPUs (AMD EPYC, Intel Xeon).", "HSE06-D3(BJ) single point in VASP, after a rough start in RPBE, 3 runs (60 to 62 atoms): 2,830 to 8,339 s each on 32 vCPUs (AMD EPYC, Intel Xeon).", "rev-vdW-DF2 single point of a molecule in VASP, after a rough start in RPBE (2 atoms): 129 s on 8 vCPUs (Intel Xeon).", "RPBE single point of a molecule in VASP, after a rough start in RPBE (2 atoms): 41 s on 8 vCPUs (AMD EPYC).", "HSE06-D3(BJ) single point of a molecule in VASP, after a rough start in RPBE (2 atoms): 54 s on 8 vCPUs (Intel Xeon).", "r²SCAN+rVV10 force constants by finite differences in VASP, 2 runs (60 to 62 atoms): 16,024 to 16,177 s each on 32 vCPUs (AMD EPYC, Intel Xeon).", "r²SCAN+rVV10 force constants by finite differences in VASP (2 atoms): 281 s on 8 vCPUs (AMD EPYC)."]}